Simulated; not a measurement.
{"formula": "V0.5Al1.5O3", "space_group": "R-3c", "property": "random alloy", "of": {"alloy": "(V1-xAlx)2O3", "x": 0.75}, "method": {"name": "r²SCAN+U (U = 1 eV on V) on a special quasirandom cell of 60 atoms, at 0 K and without the entropy of mixing; the gap is HSE06's without spin–orbit coupling, from that cell's highest filled level to its lowest empty one", "program": "The DFT code, and icet 4.0 for the arrangement", "known_error": "In our tests on seven magnetic oxides of Ti or V, HSE06's gap was 0.9 to 2.2 eV wider than the measured one."}, "notes": ["The gap is that of one small arrangement, whose outermost levels may lie on a few atoms, so it can differ in a larger cell.", "r²SCAN+U can choose the wrong magnetic order for an end member, or give one to a crystal that really has none.", "The distances are means over each shared site's 6 nearest atoms.", "The formation energy is relative to fcc Al, V's fitted energy and O₂'s fitted energy."], "caution": "Some of these results are doubtful; see the notes after them.", "structure": {"cell": {"a": 4.839, "c": 13.216}, "sites": [[{"V": 0.25, "Al": 0.75}, "12c", 0, 0, 0.1479], ["O", "18e", 0.3058, 0, 0.25]], "relaxed_in": "r²SCAN+U", "starting_structure": "one between the relaxed V2O3 and Al2O3, both begun in the structure of V2O3, which is a measured one from the Crystallography Open Database"}, "values": {"band_gap_eV": 2.93, "mixing_energy_meV_per_atom": 30.0, "interaction_parameter_eV_per_shared_site": 0.4, "formation_energy_eV_per_atom": -3.147, "net_spin_moment_μB_per_atom": 0.0, "mean_sizes_of_spin_moments_in_atomic_spheres_μB": {"V": 1.48}, "density_g_per_cm3": 4.24, "volume_Å3_per_atom": 8.93, "volume_above_vegards_law_percent": 0.5, "mean_nearest_neighbour_distances_Å": {"V–O": 2.01, "Al–O": 1.93}}, "ground_state": {"method": "r²SCAN+U", "program": "dft", "energy_above_hull_meV_per_atom": 30}, "notes_on_the_results": {"notes": ["The cell's spins were started in the antiferromagnetic order that was found for V2O3, with its ions' orbitals filled as in the end members. No other start was tried, so a lower state may exist, and a real alloy's spins may be disordered. The mixing energy is taken from each end member's own lowest state, which for Al2O3 has no moments.", "The structure is the supercell's average, in V2O3's symmetry, and the atoms lie up to 0.13 Å from its sites. A learned potential took the relaxation's first steps, and DFT finished it.", "Another structure of this formula, one built by analogy with a form of Al₃CrO₆, in space group Pc, lies 3 meV per atom above the crystal, which counts as a tie, and has nearly the same volume."]}, "run_times": {"this_property": ["r²SCAN+U single point, 13 runs: from 5 s (10 atoms, 320 k-points, light settings) to 16 s (10 atoms, 108 k-points, spin-polarised) on 4 vCPUs, summing to 2.4 min.", "r²SCAN+U single point, 13 runs (spin-polarised): from 6 s (20 atoms, 200 k-points, light settings) to 3.5 min (60 atoms, 72 k-points) on 16 vCPUs, summing to 6.0 min.", "r²SCAN+U search for the lowest filling of the orbitals, 3 runs (spin-polarised, light settings): from 11 s (20 atoms, 18 k-points) to 63 s (10 atoms, 3×3×3 k-mesh) on 4 vCPUs, summing to 97 s.", "r²SCAN+U relaxation (10 atoms, 432 k-points, spin-polarised, 5 steps): 16 s on 4 vCPUs (Intel Xeon 6975P-C).", "r²SCAN+U relaxation, 5 runs (spin-polarised): from 18 s (20 atoms, 90 k-points, 10 steps) to 4.2 min (60 atoms, 48 k-points, 5 steps) on 16 vCPUs (AMD EPYC), summing to 5.8 min.", "r²SCAN+U single point with band energies, 7 runs (spin-polarised): from 7 s (20 atoms, 200 k-points, bands at 8 k-points) to 5.8 min (60 atoms, 72 k-points, bands at 85 k-points) on 16 vCPUs (AMD EPYC), summing to 13 min.", "The learned potential PET-MAD, first guess at the structure, which DFT may not use (20 atoms): 20 s on 4 vCPUs (AMD EPYC).", "r²SCAN single point, 3 runs: from 12 s (10 atoms, 448 k-points) to 15 s (20 atoms, 60 k-points, spin-polarised) on 4 vCPUs (AMD EPYC), summing to 40 s.", "r²SCAN single point (20 atoms, 224 k-points): 9 s on 16 vCPUs (AMD EPYC).", "r²SCAN relaxation (20 atoms, 60 k-points, 5 steps): 6 s on 16 vCPUs (AMD EPYC).", "r²SCAN relaxation, 2 runs (20 atoms): 8 s (36 k-points, 2 steps) and 12 s (48 k-points, 7 steps) on 4 vCPUs (AMD EPYC).", "r²SCAN single point with band energies (10 atoms, 448 k-points, bands at 213 k-points): 6 s on 16 vCPUs (AMD EPYC).", "r²SCAN single point with band energies (10 atoms, 448 k-points, bands at 5 k-points): 11 s on 4 vCPUs (AMD EPYC).", "The learned potential PET-OMat, relaxations of the shaken end members, with the choice of their supercell (60 atoms): 31 s on 4 vCPUs (AMD EPYC).", "icet and the learned potential PET-OMat, search for a special quasirandom structure, and its relaxation to start DFT from (60 atoms): 33 s on 4 vCPUs (AMD EPYC).", "HSE06 single point with band energies (60 atoms, 18 k-points, bands at 4 k-points, spin-polarised): 4.0 min on 32 vCPUs (AMD EPYC).", "Together these used 9.3 vCPU-hours.", "Its runs, timed or not, include those on its pure end members."]}}